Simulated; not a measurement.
{"formula": "ErAgSi", "space_group": "P-62m", "property": "Bader charges", "method": {"name": "r²SCAN, with Bader's analysis of the density", "program": "our DFT code", "known_error": "In our tests on ten compounds of lanthanides with 4f in the core, our DFT code's charge on the lanthanide was 0.03 to 0.08 e higher than VASP's, and no other element's differed by more."}, "notes": ["Sites are numbered by element in the order of the structure's list, and are given only where an element's atoms differ by 0.05 e or more.", "A Bader charge is not an oxidation state: in a salt it's usually smaller, and in an alloy it also counts how the atoms share the space.", "Our own script averages the atoms' charges, and gives any maximum of the density on a bond between two like atoms of a non-metal or metalloid to those atoms.", "Electrons between the atoms, as in an electride, count as an atom's unless the density has a maximum there.", "The remaining notes are on the crystal's structure and ground state.", "Er is calculated as trivalent, with its 4f electrons held in the core, so their moment and levels are left out. Its PAW file is pslibrary's, regenerated with an added f projector that was set by agreement with VASP."], "caution": "The crystal's structure or ground state is in some doubt; see the notes after the results.", "values": {"mean_charges_e": {"Er": 1.59, "Ag": -0.51, "Si": -1.08}, "charges_of_unlike_sites_e": {"Si1": -0.74, "Si2": -1.24}, "mean_basin_volumes_Å3": {"Er": 16.0, "Ag": 20.2, "Si": 22.0}}, "structure": {"cell": {"a": 6.975, "c": 4.144}, "sites": [["Er", "3f", 0.4179, 0, 0], ["Ag", "3g", 0.7489, 0, 0.5], ["Si", "1a", 0, 0, 0], ["Si", "2d", "1/3", "2/3", 0.5]], "relaxed_in": "r²SCAN", "starting_structure": "a calculated one from the Materials Project"}, "ground_state": {"method": "r²SCAN", "program": "our DFT code", "energy_above_hull_meV_per_atom": 0, "magnetic_order_without_4f_moments": "none"}, "notes_on_the_results": {"notes": ["The remaining notes are on the crystal's structure and ground state.", "Learned potentials relaxed some other structures of this formula and put them higher, and DFT didn't calculate them, so one may still be lower."]}, "run_times": {"this_property": ["Our DFT code, r²SCAN single point with Bader charges (9 atoms, 588 k-points): 24 s on 4 vCPUs (AMD EPYC)."]}}